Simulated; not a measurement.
{"formula": "Mg3Cr2Al18", "space_group": "Fd-3m", "property": "orbital make-up of the electronic states", "method": {"name": "r²SCAN, with Löwdin's projections of the states", "program": "our DFT code", "known_error": "In our tests on 61 crystals, our DFT code and VASP agreed within 0.05 eV on a centre and 1 point on a share nine times in ten, but another choice of orbitals often changes a share by 10 to 60% of itself, and typically moves a centre by 0.1 eV, or by 0.3 for an early metal's d and 0.7 for a metal's p."}, "notes": ["Our DFT code projects the states on free atoms' orbitals, made orthogonal by Löwdin's method, and our own script averages over energy, so counts and shares are approximate.", "A shell's centre is the mean energy of the middle 80% of its filled states, over all its element's atoms, and its marks are the means around their 10% and 90% points. Its count includes its share of the bonds, so a formally empty shell has one too.", "Energies are from the Fermi level, and states are counted down to −17 eV. A shell may have gaps between its marks, so its centre is a mean and needn't be a level. Weight in a distant band can pull a mark far out, and the centre too.", "Densities of states are of both spins, and are converged to about 5%, except beside narrow peaks and in dips. Those at the Fermi level are averaged over about 0.1 eV, so beside a steep edge they take in its tail.", "The rest of the states lies in shells that aren't named, such as most elements' outer s, or in no orbital, as between the atoms. Most metals' empty p shells aren't projected on, so their neighbours' counts and shares take in part of that weight.", "The remaining notes are on the crystal's structure and ground state.", "r²SCAN can give a metal moments that are too large, or that the real one lacks, and can choose the wrong order."], "structure": {"origin_choice": 2, "cell": {"a": 14.408}, "sites": [["Mg", "8a", 0.125, 0.125, 0.125], ["Mg", "16c", 0, 0, 0], ["Cr", "16d", 0.5, 0.5, 0.5], ["Al", "48f", 0.4879, 0.125, 0.125], ["Al", "96g", 0.058, 0.058, 0.3263]], "relaxed_in": "r²SCAN", "starting_structure": "a calculated one from the Materials Project"}, "values": {"filled_shells": {"Cr 3d": {"electrons_per_atom": 5.6, "centre_eV": -2.11, "lower_mark_eV": -4.5, "upper_mark_eV": -0.5}, "Al 3p": {"electrons_per_atom": 2.3, "centre_eV": -4.25, "lower_mark_eV": -8.6, "upper_mark_eV": -1.0}}, "states_at_the_fermi_level_per_eV_per_atom": 0.31, "mean_states_per_eV_per_atom_in_ranges_from_the_fermi_level": {"−1.5 to 0 eV": 0.35, "−0.3 to 0 eV": 0.34, "0 to 0.3 eV": 0.35, "0 to 1.5 eV": 0.44}, "shares_at_the_fermi_level_percent": {"Al 3p": 46, "Cr 3d": 22, "the rest": 32}, "states_at_the_fermi_level_per_eV_per_atom_of_its_element": {"Cr 3d": 0.78, "Al 3p": 0.18}}, "ground_state": {"method": "r²SCAN", "program": "our DFT code", "energy_above_hull_meV_per_atom": 0, "magnetic_order": "ferromagnetic"}, "notes_on_the_results": {"notes": ["Within 1.5 eV of the Fermi level the density of states, per eV and atom and averaged over about 0.1 eV, is highest (0.54) at +1.40 eV. Within 1.5 eV of the Fermi level it is lowest (0.29) at −1.25 eV."]}, "run_times": {"this_property": ["Our DFT code, r²SCAN single point with density of states (46 atoms, 5×5×5 k-mesh, 8×8×8 k-mesh for the density of states, spin-polarised): 1.9 min on 16 vCPUs (Intel Xeon)."]}}